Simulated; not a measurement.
{"formula": "CaYAl3O7", "space_group": "P2_1", "property": "spin–orbit splittings at the band edges", "method": {"name": "r²SCAN with spin–orbit coupling", "program": "dft", "known_error": "In our tests on 11 semiconductors with no atom heavier than tellurium, r²SCAN's split-off energies were typically 5% under the measured ones (in Carrier and Wei, arXiv:cond-mat/0403409), while its gaps are usually too narrow, and its spin splittings have had only one test against measurement (Sakano et al., arXiv:1205.3005)."}, "notes": ["The bands, and so the gap, were made self-consistent with spin–orbit coupling, with no atom moved.", "Coordinates of k are in the reciprocal axes of the conventional cell.", "The remaining notes are on the crystal's structure and ground state.", "The gap in r²SCAN is typically 20 to 30% too narrow, by our tests."], "caution": "The crystal's structure or ground state is in some doubt; see the notes after the results.", "values": {"r²SCAN_gap_without_the_coupling_eV": 4.96, "r²SCAN_gap_with_the_coupling_eV": 4.97, "valence_top_at": "zone-boundary point k = (0.5, 0, 0)", "conduction_bottom_at": "Γ", "valence_spin_splitting_meV": 0, "valence_spin_splitting_coefficient_α_eV_Å": "under 0.05", "conduction_spin_splitting_meV": 0, "conduction_spin_splitting_coefficient_α_eV_Å": "under 0.05"}, "structure": {"cell": {"a": 5.044, "b": 7.675, "c": 7.693, "beta": 90.68}, "sites": [["Ca", "2a", 0.0224, 0, 0.0817], ["Y", "2a", 0.0063, 0.6798, 0.4053], ["Al", "2a", 0.4621, 0.1967, 0.8902], ["Al", "2a", 0.4545, 0.4851, 0.6027], ["Al", "2a", 0.5007, 0.8398, 0.7414], ["O", "2a", 0.2028, 0.9839, 0.4044], ["O", "2a", 0.1964, 0.6991, 0.1276], ["O", "2a", 0.2769, 0.4216, 0.4126], ["O", "2a", 0.2976, 0.0064, 0.8197], ["O", "2a", 0.3068, 0.3491, 0.7543], ["O", "2a", 0.3019, 0.6874, 0.6325], ["O", "2a", 0.3246, 0.2351, 0.093]], "relaxed_in": "r²SCAN", "starting_structure": "a calculated one from the Materials Project"}, "ground_state": {"method": "r²SCAN", "program": "dft", "energy_above_hull_meV_per_atom": 30, "magnetic_order": "none"}, "notes_on_the_results": {"notes": ["Without the coupling, neither edge is a threefold level that lies clear of the other bands, so no split-off energy is given.", "Spins at the valence edge: the band's two branches lie within 1 meV of each other. Near the zone-boundary point k = (0.5, 0, 0) they have no splitting that is linear in k, or one with a coefficient under 0.05 eV Å. The fit gives about 0.006, which is too small to be resolved here.", "Spins at the conduction edge: the band's two branches lie within 1 meV of each other. Near Γ they have no splitting that is linear in k, or one with a coefficient under 0.05 eV Å.", "The remaining notes are on the crystal's structure and ground state.", "Learned potentials relaxed some other structures of this formula and put them higher, and DFT didn't calculate them, so one may still be lower."]}, "run_times": {"this_property": ["r²SCAN+SOC single point with band energies (24 atoms, 45 k-points, with a search for the band edges over many further k-points): 89 s on 16 vCPUs (AMD EPYC)."]}}